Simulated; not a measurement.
{"series": "Grain boundaries in Pt (fcc): symmetric tilt about [1-10]", "what_changes": "the tilt angle, which is 0° on (001)", "about": "These values are gathered from the members' own records, and the series may have further members that aren't given here. A pair of members is compared in the methods that have both. The methods disagree on it if two put it in opposite orders, each by more than any stated margin, and it's otherwise too close to tell if one is within that margin. Signs are counted likewise. A percentage is null where the mean size is within the margin. Agreement between methods doesn't show that they're right.", "quantities": [{"quantity": "the boundary's energy, in J/m²", "methods_and_checks": ["DFT at 0 K in the DFT code, on the lowest form that a search with potentials found, but for any that was set aside. The parted faces keep the boundary's repeat, with no larger reconstruction, and may keep part of the boundary. This sort missed its lab check, of clean boundaries in metals. The median of three of our higher-energy boundaries stood for a polycrystal. The energies were measured hot, and ours are at 0 K. Works of separation are unchecked."], "members": [{"member": "17.9°, Σ83 (119)[1-10] symmetric tilt boundary"}, {"member": "22.8°, Σ51 (117)[1-10] symmetric tilt boundary"}, {"member": "31.6°, Σ27 (115)[1-10] symmetric tilt boundary"}, {"member": "38.9°, Σ9 (114)[1-10] symmetric tilt boundary"}, {"member": "50.5°, Σ11 (113)[1-10] symmetric tilt boundary"}, {"member": "59.0°, Σ33 (225)[1-10] symmetric tilt boundary"}, {"member": "62.4°, Σ67 (337)[1-10] symmetric tilt boundary"}, {"member": "70.5°, Σ3 (112)[1-10] symmetric tilt boundary"}, {"member": "80.6°, Σ43 (335)[1-10] symmetric tilt boundary"}, {"member": "86.6°, Σ17 (223)[1-10] symmetric tilt boundary"}, {"member": "90.6°, Σ99 (557)[1-10] symmetric tilt boundary"}, {"member": "93.4°, Σ17 (334)[1-10] symmetric tilt boundary"}, {"member": "109.5°, Σ3 (111)[1-10] symmetric tilt boundary"}, {"member": "129.5°, Σ11 (332)[1-10] symmetric tilt boundary"}, {"member": "134.0°, Σ59 (553)[1-10] symmetric tilt boundary"}, {"member": "141.1°, Σ9 (221)[1-10] symmetric tilt boundary"}, {"member": "153.5°, Σ19 (331)[1-10] symmetric tilt boundary"}, {"member": "159.9°, Σ33 (441)[1-10] symmetric tilt boundary"}, {"member": "163.9°, Σ51 (551)[1-10] symmetric tilt boundary"}, {"member": "168.5°, Σ99 (771)[1-10] symmetric tilt boundary"}]}, {"quantity": "the work of separation, in J/m²", "methods_and_checks": ["DFT at 0 K in the DFT code, on the lowest form that a search with potentials found, but for any that was set aside. The parted faces keep the boundary's repeat, with no larger reconstruction, and may keep part of the boundary. This sort missed its lab check, of clean boundaries in metals. The median of three of our higher-energy boundaries stood for a polycrystal. The energies were measured hot, and ours are at 0 K. Works of separation are unchecked."], "members": [{"member": "17.9°, Σ83 (119)[1-10] symmetric tilt boundary"}, {"member": "22.8°, Σ51 (117)[1-10] symmetric tilt boundary"}, {"member": "31.6°, Σ27 (115)[1-10] symmetric tilt boundary"}, {"member": "38.9°, Σ9 (114)[1-10] symmetric tilt boundary"}, {"member": "50.5°, Σ11 (113)[1-10] symmetric tilt boundary"}, {"member": "59.0°, Σ33 (225)[1-10] symmetric tilt boundary"}, {"member": "62.4°, Σ67 (337)[1-10] symmetric tilt boundary"}, {"member": "70.5°, Σ3 (112)[1-10] symmetric tilt boundary"}, {"member": "80.6°, Σ43 (335)[1-10] symmetric tilt boundary"}, {"member": "86.6°, Σ17 (223)[1-10] symmetric tilt boundary"}, {"member": "90.6°, Σ99 (557)[1-10] symmetric tilt boundary"}, {"member": "93.4°, Σ17 (334)[1-10] symmetric tilt boundary"}, {"member": "109.5°, Σ3 (111)[1-10] symmetric tilt boundary"}, {"member": "129.5°, Σ11 (332)[1-10] symmetric tilt boundary"}, {"member": "134.0°, Σ59 (553)[1-10] symmetric tilt boundary"}, {"member": "141.1°, Σ9 (221)[1-10] symmetric tilt boundary"}, {"member": "153.5°, Σ19 (331)[1-10] symmetric tilt boundary"}, {"member": "159.9°, Σ33 (441)[1-10] symmetric tilt boundary"}, {"member": "163.9°, Σ51 (551)[1-10] symmetric tilt boundary"}, {"member": "168.5°, Σ99 (771)[1-10] symmetric tilt boundary"}]}, {"quantity": "the excess volume, in Å³/Å²", "methods_and_checks": ["DFT at 0 K in the DFT code, on the lowest form that a search with potentials found, but for any that was set aside. The parted faces keep the boundary's repeat, with no larger reconstruction, and may keep part of the boundary. This sort missed its lab check, of clean boundaries in metals. The median of three of our higher-energy boundaries stood for a polycrystal. The energies were measured hot, and ours are at 0 K. Works of separation are unchecked."], "members": [{"member": "17.9°, Σ83 (119)[1-10] symmetric tilt boundary"}, {"member": "22.8°, Σ51 (117)[1-10] symmetric tilt boundary"}, {"member": "31.6°, Σ27 (115)[1-10] symmetric tilt boundary"}, {"member": "38.9°, Σ9 (114)[1-10] symmetric tilt boundary"}, {"member": "50.5°, Σ11 (113)[1-10] symmetric tilt boundary"}, {"member": "59.0°, Σ33 (225)[1-10] symmetric tilt boundary"}, {"member": "62.4°, Σ67 (337)[1-10] symmetric tilt boundary"}, {"member": "70.5°, Σ3 (112)[1-10] symmetric tilt boundary"}, {"member": "80.6°, Σ43 (335)[1-10] symmetric tilt boundary"}, {"member": "86.6°, Σ17 (223)[1-10] symmetric tilt boundary"}, {"member": "90.6°, Σ99 (557)[1-10] symmetric tilt boundary"}, {"member": "93.4°, Σ17 (334)[1-10] symmetric tilt boundary"}, {"member": "109.5°, Σ3 (111)[1-10] symmetric tilt boundary"}, {"member": "129.5°, Σ11 (332)[1-10] symmetric tilt boundary"}, {"member": "134.0°, Σ59 (553)[1-10] symmetric tilt boundary"}, {"member": "141.1°, Σ9 (221)[1-10] symmetric tilt boundary"}, {"member": "153.5°, Σ19 (331)[1-10] symmetric tilt boundary"}, {"member": "159.9°, Σ33 (441)[1-10] symmetric tilt boundary"}, {"member": "163.9°, Σ51 (551)[1-10] symmetric tilt boundary"}, {"member": "168.5°, Σ99 (771)[1-10] symmetric tilt boundary"}]}]}